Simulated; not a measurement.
{"stack_from_the_bottom_up": "NiSi(010) | 7 atomic planes of Ti-terminated TiN(111) | NiSi(010)", "subject": "The electrical resistance and the adhesion of a thin crystalline layer between two conductors, as at the floor of a via in a chip's wiring.", "series": ["Conductors on both sides of 7 atomic planes of Ti-terminated TiN(111) (what changes is the conductor, and with it the match of the lattices)", "Liners between two crystals of NiSi(010) (what changes is the liner, which is one sheet, a film of about 1 nm, or a few such films)"], "method": {"structure": "Plane-wave PAW r²SCAN in our DFT code, at 0 K, with a smooth cutoff centred on 510 eV and no spin–orbit coupling. The slab has 337 atoms and 115 Å², with vacuum beyond it and a dipole correction. Its crystals share one plane lattice, at which each bulk was relaxed along the normal. Each lead's outer planes keep that bulk's spacing, and the upper ones move as one block. The rest was relaxed with 8 k-points in the plane and 0.2 eV of Gaussian smearing, without spin.", "search": "The learned potentials PET-MAD-XS and PET-MAD proposed forms, in 1,035 relaxations and short anneals. Those varied each crystal's translation and twin, and the number of each lead's atoms at its face (by whole formula units), which come from or go to its bulk. 2 of 2 independent searches ended within 0.01 J/m² of PET-MAD's lowest. r²SCAN relaxed 6 forms, and the lowest that kept both leads' crystals whole is given. The faces, their terminations and orientation, and the repeat were chosen, and not searched. The interfaces were kept sharp, so mixing and reaction weren't tried.", "resistance": "Landauer transmission at zero bias between two semi-infinite perfect crystals, from plane-wave PAW DFT in our DFT code, in r²SCAN, PBEsol and LAK (the meta-GGA of Lebeda, Aschebrock and Kümmel), all on one structure. The junction's potential comes from a slab of 529 atoms, with about 15 Å or more of each crystal, k-points that span 38 Å or more, a Gaussian smearing of 0.1 eV and no search for lower electronic states. Each crystal's potential comes from a bulk run of its own. The plane waves fade out smoothly around 510 eV in r²SCAN, 480 eV in PBEsol and 570 eV in LAK. The conductance per area, G, is averaged over the electrons' energies at 300 K, with the atoms at rest, and is summed over 52 inequivalent k-points in r²SCAN, on a fixed mesh of 10×10. With G₁ and G₂ the perfect crystals' ballistic conductances, the specific resistance is 1/G − (1/G₁ + 1/G₂)/2, a formula that takes the arriving electrons' directions to be randomised. 1 fΩ m² is 10⁻¹⁵ Ω m².", "adhesion": "The work of adhesion parts two materials. A bare lead is left with a perfect, pure face, for which any atoms come from or go to its bulk, and a film stays on its other side. The stack has the same layers from both ends, so only its upper side was parted. Each half keeps the stack's plane lattice, and was shaken and relaxed by r²SCAN, with no search for reconstructions. The energies are single points with 16 k-points and 0.15 eV of smearing, extrapolated to none, each with a search for lower electronic states, which tries other magnetic orders in r²SCAN only. PBEsol and RPBE use r²SCAN's structures, scaled evenly to their own mean volume of the two leads."}, "checks_and_errors": {"resistance": "This method missed its lab check. On sharp joins of 27 pairs of elemental metals, the main method differed from the resistances measured in cold, mostly sputtered multilayers by a factor of 1.8 on average, with 16 too high, and several off by over threefold. A magnet counted by a quarter of the sum of its two spins' resistances. Without the 4 pairs that mix most in those samples the mean factor was 1.6. Where two pairs' measurements differ by over 75%, it ordered them rightly 83% of the time. Through a layer of h-BN it was many orders of magnitude under the one measurement, whose transferred sheet may not have been in clean contact. We found no usable measurement for a conducting liner, a residue or a compound's join. As a second code, SIESTA with TBtrans repeated 88 of our smaller junctions in PBEsol, on the same structures and by the same formula. Of those, 53 had a liner or residue, and 81 were drawn at random. It gave no result on 2 more. It hadn't finished 2 more. Our DFT code's whole resistance differed from SIESTA's by a median 1.9%, and by at most 17%.", "adhesion": "Works of adhesion missed our lab check, on 12 similar pairs, nearly all with Cu. Clean cells at 0 K differed from the measurements, most of which were made hot, by 99% of their size on average (10 too high).", "our_tests_of_these_stacks": "In 12 stacks, longer leads with refined k-points moved the resistance by under 4%, but by 9% through graphene. In eight, denser k-points moved the work by under 1%. Relaxing 4 Å more of each lead moved the work by up to 3%, and the resistance by up to 4% in six joins and by 5, 9 and 21% through three crystalline films. In 11 such stacks drawn at random, a search of twice the effort from another seed found a form over 0.01 J/m² lower once, by 0.08 J/m². The match matters more: Mo(001) | TiN(001) | Mo(001) had about three times the resistance and twice the adhesion with Mo[100] along TiN[110], atom for atom, as with their cube axes aligned, at 8:9 cells. ", "limits": "The film has no vacancies or grain boundaries, and its atoms are at rest, so it lacks a real film's own resistivity, and its resistance needn't rise with its thickness. A real liner is often amorphous, off its formula or oxidised. A small repeat has no widely spaced misfit dislocations, and fixes the crystals' orientation and strain."}, "layers_in_r²SCAN": {"lower NiSi": {"crystal": "MnP type", "axes_of_its_indices_A": [5.1, 3.3, 5.6], "surface_cells": 4, "principal_strains_in_the_plane_percent": [2.0, -1.2], "strain_along_the_normal_percent": -0.6}, "TiN": {"crystal": "rock salt", "surface_cells": 15, "principal_strains_in_the_plane_percent": [2.5, -3.7], "height_from_its_lowest_atom_to_its_highest_A": 7.41, "mean_and_largest_distance_of_an_atom_from_its_crystal's_site_A": [0.05, 0.19], "least_angle_between_its_closest_rows_of_metal_or_Si_atoms_and_those_of_the_crystal_below_deg": 5}, "upper NiSi": {"crystal": "MnP type", "axes_of_its_indices_A": [5.1, 3.3, 5.6], "surface_cells": 4, "principal_strains_in_the_plane_percent": [2.0, -1.2], "strain_along_the_normal_percent": -0.6, "least_angle_between_its_closest_rows_of_metal_or_Si_atoms_and_those_of_the_crystal_below_deg": 5}, "atoms_added_to_the_lower_and_the_upper_lead's_perfect_face": [4, 4]}, "resistance": {"by_method": {"r²SCAN": {"specific_resistance_fOhm_m2": 3.93, "conductance_per_fOhm_m2": 0.1756, "perfect_crystal's_ballistic_conductance_per_fOhm_m2": 0.566, "percent_of_channels_reflected": 69.0, "change_in_the_resistance_on_every_other_k_point_percent": 0.0}, "PBEsol": {"specific_resistance_fOhm_m2": 3.87, "conductance_per_fOhm_m2": 0.1784, "perfect_crystal's_ballistic_conductance_per_fOhm_m2": 0.577, "percent_of_channels_reflected": 69.1, "change_in_the_resistance_on_every_other_k_point_percent": 0.2}, "LAK": {"specific_resistance_fOhm_m2": 3.92, "conductance_per_fOhm_m2": 0.1751, "perfect_crystal's_ballistic_conductance_per_fOhm_m2": 0.559, "percent_of_channels_reflected": 68.7, "change_in_the_resistance_on_every_other_k_point_percent": -0.4}}, "range_across_methods_as_percent_of_their_mean": 1.4, "what_it_adds_to_a_via_of_10_by_10_nm_in_r²SCAN_ohm": 39.3}, "adhesion": {"TiN | upper NiSi": {"work_of_adhesion_J_m2": {"r²SCAN": 4.21, "PBEsol": 4.42, "RPBE": 3.58}, "work_functions_of_the_parted_faces_in_r²SCAN_eV": {"lower half": 4.55, "upper half": 4.82}}}, "other_low_forms": [{"r²SCAN_energy_over_the_given_form_J_m2": 0.016, "r²SCAN_specific_resistance_fOhm_m2": 4.6}], "with_copper_for_comparison": {"Cu(111) | 7 atomic planes of Ti-terminated TiN(111) | Cu(111)": {"specific_resistance_fOhm_m2": {"r²SCAN": 3.88, "PBEsol": 3.66, "LAK": 4.08}, "work_of_adhesion_J_m2": {"r²SCAN": 3.7, "PBEsol": 3.89, "RPBE": 3.01}}}, "bonds_and_charges_in_r²SCAN": {"lower NiSi | TiN": {"spacing_of_the_two_first_layers_A": 2.16, "their_ranges_of_heights_A": [0.52, 0.18], "pairs_of_the_two_materials": {"Si-N": {"shortest_A": 3.26}, "Si-Ti": {"shortest_A": 2.5, "within_3.07_A": {"per_nm2": 25.3, "mean_A": 2.75}}, "Ni-N": {"shortest_A": 3.16}, "Ni-Ti": {"shortest_A": 2.49, "within_3.3_A": {"per_nm2": 25.3, "mean_A": 2.8}}}, "atoms_at_the_interface": {"lower NiSi": {"Si": {"atoms": 10, "mean_bader_charge_e": -0.13}, "Ni": {"atoms": 10, "mean_bader_charge_e": -0.73}}, "TiN": {"Ti": {"atoms": 15, "mean_bader_charge_e": 1.47}}}}, "TiN | upper NiSi": {"spacing_of_the_two_first_layers_A": 2.16, "their_ranges_of_heights_A": [0.18, 0.52], "pairs_of_the_two_materials": {"N-Si": {"shortest_A": 3.27}, "N-Ni": {"shortest_A": 3.16}, "Ti-Si": {"shortest_A": 2.5, "within_3.07_A": {"per_nm2": 25.3, "mean_A": 2.75}}, "Ti-Ni": {"shortest_A": 2.49, "within_3.3_A": {"per_nm2": 25.3, "mean_A": 2.8}}}, "atoms_at_the_interface": {"TiN": {"Ti": {"atoms": 15, "mean_bader_charge_e": 1.47}}, "upper NiSi": {"Si": {"atoms": 10, "mean_bader_charge_e": -0.13}, "Ni": {"atoms": 10, "mean_bader_charge_e": -0.73}}}}, "the leads' deeper relaxed planes": {"lower NiSi": {"Si": {"atoms": 24, "mean_bader_charge_e": 0.52}, "Ni": {"atoms": 24, "mean_bader_charge_e": -0.5}}, "upper NiSi": {"Si": {"atoms": 24, "mean_bader_charge_e": 0.52}, "Ni": {"atoms": 24, "mean_bader_charge_e": -0.5}}}, "net_bader_charge_e_per_nm2": {"lower NiSi": -7.0, "TiN": 14.0, "upper NiSi": -7.0}}, "notes": ["r²SCAN found moments of up to 0.7 μB in the lower half, counting the slab's far faces.", "PBEsol found moments of up to 0.6 μB in the lower half, counting the slab's far faces.", "RPBE found moments of up to 0.7 μB in the lower half, counting the slab's far faces."], "structure": {"about": "The relaxed slab. Its first 48 atoms and its next 48 are perfect crystal, which the lower and the upper lead continue.", "cell_A": [[10.4115, 0.0, 0.0], [-0.1383, 11.0209, 0.0], [0.0, 0.0, 46.0]], "atoms_A": [["Si", 6.158, 1.26, 9.822], ["Si", 6.088, 6.771, 9.822], ["Si", 0.952, 1.26, 9.822], ["Si", 0.883, 6.771, 9.822], ["Si", 8.651, 10.439, 9.822], ["Si", 8.72, 4.929, 9.822], ["Si", 3.445, 10.439, 9.822], ["Si", 3.514, 4.929, 9.822], ["Ni", 5.169, 8.949, 9.822], ["Ni", 5.238, 3.438, 9.822], ["Ni", -0.037, 8.949, 9.822], ["Ni", 0.032, 3.438, 9.822], ["Ni", 7.785, 8.26, 9.822], ["Ni", 7.854, 2.749, 9.822], ["Ni", 2.58, 8.26, 9.822], ["Ni", 2.649, 2.749, 9.822], ["Si", 6.796, 9.521, 8.161], ["Si", 6.865, 4.01, 8.161], ["Si", 1.59, 9.521, 8.161], ["Si", 1.659, 4.01, 8.161], ["Si", 9.427, 7.679, 8.161], ["Si", 9.497, 2.168, 8.161], ["Si", 4.222, 7.679, 8.161], ["Si", 4.291, 2.168, 8.161], ["Ni", 7.8, 0.679, 8.161], ["Ni", 7.731, 6.19, 8.161], ["Ni", 2.594, 0.679, 8.161], ["Ni", 2.525, 6.19, 8.161], ["Ni", 0.005, -0.01, 8.161], ["Ni", -0.065, 5.501, 8.161], ["Ni", 5.21, -0.01, 8.161], ["Ni", 5.141, 5.501, 8.161], ["Si", 6.158, 1.26, 6.5], ["Si", 6.088, 6.771, 6.5], ["Si", 0.952, 1.26, 6.5], ["Si", 0.883, 6.771, 6.5], ["Si", 8.651, 10.439, 6.5], ["Si", 8.72, 4.929, 6.5], ["Si", 3.445, 10.439, 6.5], ["Si", 3.514, 4.929, 6.5], ["Ni", 5.169, 8.949, 6.5], ["Ni", 5.238, 3.438, 6.5], ["Ni", -0.037, 8.949, 6.5], ["Ni", 0.032, 3.438, 6.5], ["Ni", 7.785, 8.26, 6.5], ["Ni", 7.854, 2.749, 6.5], ["Ni", 2.58, 8.26, 6.5], ["Ni", 2.649, 2.749, 6.5], ["Ni", 8.418, 10.255, 35.143], ["Ni", 8.487, 4.744, 35.143], ["Ni", 3.212, 10.255, 35.143], ["Ni", 3.281, 4.744, 35.143], ["Ni", 5.802, 10.944, 35.143], ["Ni", 5.871, 5.433, 35.143], ["Ni", 0.596, 10.944, 35.143], ["Ni", 0.665, 5.433, 35.143], ["Si", 7.568, 6.922, 35.143], ["Si", 7.637, 1.412, 35.143], ["Si", 2.362, 6.922, 35.143], ["Si", 2.431, 1.412, 35.143], ["Si", 4.936, 8.764, 35.143], ["Si", 5.005, 3.254, 35.143], ["Si", 10.142, 8.764, 35.143], ["Si", 10.211, 3.254, 35.143], ["Ni", 5.925, 7.503, 36.804], ["Ni", 5.995, 1.993, 36.804], ["Ni", 0.72, 7.503, 36.804], ["Ni", 0.789, 1.993, 36.804], ["Ni", 3.309, 8.192, 36.804], ["Ni", 3.378, 2.682, 36.804], ["Ni", 8.515, 8.192, 36.804], ["Ni", 8.584, 2.682, 36.804], ["Si", 6.791, 9.683, 36.804], ["Si", 6.86, 4.172, 36.804], ["Si", 1.585, 9.683, 36.804], ["Si", 1.654, 4.172, 36.804], ["Si", 4.298, 0.504, 36.804], ["Si", 4.229, 6.014, 36.804], ["Si", 9.503, 0.504, 36.804], ["Si", 9.434, 6.014, 36.804], ["Ni", 8.418, 10.255, 38.465], ["Ni", 8.487, 4.744, 38.465], ["Ni", 3.212, 10.255, 38.465], ["Ni", 3.281, 4.744, 38.465], ["Ni", 5.802, 10.944, 38.465], ["Ni", 5.871, 5.433, 38.465], ["Ni", 0.596, 10.944, 38.465], ["Ni", 0.665, 5.433, 38.465], ["Si", 7.568, 6.922, 38.465], ["Si", 7.637, 1.412, 38.465], ["Si", 2.362, 6.922, 38.465], ["Si", 2.431, 1.412, 38.465], ["Si", 4.936, 8.764, 38.465], ["Si", 5.005, 3.254, 38.465], ["Si", 10.142, 8.764, 38.465], ["Si", 10.211, 3.254, 38.465], ["Si", 5.93, 1.326, 16.592], ["Si", 6.94, 7.335, 16.752], ["Si", 9.618, 1.315, 16.885], ["Si", 1.081, 6.792, 16.724], ["Si", 8.557, 10.056, 16.729], ["Si", 8.943, 4.722, 16.749], ["Si", 3.918, 10.301, 16.692], ["Si", 4.281, 5.72, 16.844], ["Ni", 6.329, 9.929, 16.733], ["Ni", 4.768, 3.348, 16.579], ["Ni", 0.134, 9.077, 16.52], ["Ni", 0.218, 3.312, 16.464], ["Ni", 9.21, 6.984, 16.88], ["Ni", 7.791, 2.68, 16.523], ["Ni", 2.56, 8.43, 16.401], ["Ni", 2.215, 4.755, 16.779], ["Si", 6.729, 9.459, 14.621], ["Si", 6.814, 3.996, 14.823], ["Si", 1.567, 9.521, 14.707], ["Si", 1.641, 3.996, 14.687], ["Si", 9.488, 7.747, 14.781], ["Si", 9.452, 2.212, 14.713], ["Si", 4.181, 7.714, 14.75], ["Si", 4.326, 2.153, 14.705], ["Ni", 7.784, 0.572, 15.032], ["Ni", 7.766, 6.227, 14.847], ["Ni", 2.598, 0.693, 14.779], ["Ni", 2.496, 6.216, 14.781], ["Ni", 10.37, 0.027, 14.918], ["Ni", -0.03, 5.517, 14.963], ["Ni", 5.19, 0.013, 14.773], ["Ni", 5.09, 5.493, 14.735], ["Si", 6.203, 1.23, 13.152], ["Si", 6.126, 6.78, 13.195], ["Si", 0.939, 1.243, 13.185], ["Si", 0.86, 6.75, 13.193], ["Si", 8.644, 10.483, 13.209], ["Si", 8.732, 4.977, 13.207], ["Si", 3.439, 10.44, 13.146], ["Si", 3.516, 4.921, 13.162], ["Ni", 5.139, 8.95, 13.072], ["Ni", 5.264, 3.43, 13.09], ["Ni", -0.035, 8.977, 13.106], ["Ni", 0.011, 3.459, 13.103], ["Ni", 7.842, 8.247, 13.125], ["Ni", 7.84, 2.773, 13.164], ["Ni", 2.565, 8.251, 13.084], ["Ni", 2.65, 2.737, 13.074], ["Si", 6.813, 9.526, 11.477], ["Si", 6.89, 4.032, 11.474], ["Si", 1.583, 9.539, 11.457], ["Si", 1.65, 4.024, 11.46], ["Si", 9.443, 7.666, 11.463], ["Si", 9.478, 2.165, 11.472], ["Si", 4.216, 7.648, 11.456], ["Si", 4.306, 2.141, 11.465], ["Ni", 7.794, 0.678, 11.486], ["Ni", 7.73, 6.199, 11.487], ["Ni", 2.579, 0.678, 11.476], ["Ni", 2.506, 6.177, 11.487], ["Ni", 10.396, 0.003, 11.49], ["Ni", 10.332, 5.508, 11.486], ["Ni", 5.07, 11.004, 11.463], ["Ni", 5.144, 5.505, 11.499], ["Ti", 7.679, 8.714, 18.863], ["Ti", 0.057, 7.936, 18.878], ["Ti", 2.844, 7.095, 18.785], ["Ti", 5.608, 6.453, 18.948], ["Ti", 8.299, 5.796, 18.946], ["Ti", 0.674, 5.029, 18.791], ["Ti", 3.546, 4.197, 18.869], ["Ti", 6.34, 3.505, 18.82], ["Ti", 9.128, 2.852, 18.88], ["Ti", 1.439, 2.004, 18.78], ["Ti", 4.287, 1.318, 18.778], ["Ti", 7.162, 0.595, 18.793], ["Ti", 9.798, 10.843, 18.87], ["Ti", 2.153, 10.081, 18.841], ["Ti", 4.894, 9.402, 18.958], ["N", 7.206, 7.006, 20.086], ["N", 9.993, 6.237, 20.028], ["N", 2.362, 5.449, 19.983], ["N", 5.159, 4.717, 20.011], ["N", 7.931, 4.026, 20.018], ["N", 0.327, 3.294, 19.99], ["N", 3.099, 2.521, 19.98], ["N", 5.911, 1.788, 19.964], ["N", 8.723, 1.086, 20.015], ["N", 1.104, 0.333, 20.028], ["N", 3.729, 10.638, 20.04], ["N", 6.51, 9.918, 20.031], ["N", 9.295, 9.151, 20.034], ["N", 1.68, 8.388, 19.985], ["N", 4.429, 7.694, 20.041], ["Ti", 6.063, 8.196, 21.276], ["Ti", 8.836, 7.464, 21.243], ["Ti", 1.231, 6.715, 21.209], ["Ti", 4.005, 5.986, 21.222], ["Ti", 6.772, 5.251, 21.245], ["Ti", 9.561, 4.52, 21.234], ["Ti", 1.935, 3.77, 21.183], ["Ti", 4.734, 3.037, 21.212], ["Ti", 7.514, 2.316, 21.214], ["Ti", 10.309, 1.577, 21.226], ["Ti", 2.698, 0.85, 21.19], ["Ti", 5.49, 0.13, 21.212], ["Ti", 8.128, 10.409, 21.224], ["Ti", 0.504, 9.666, 21.226], ["Ti", 3.273, 8.909, 21.239], ["N", 5.615, 6.482, 22.496], ["N", 8.397, 5.748, 22.495], ["N", 0.777, 4.991, 22.46], ["N", 3.563, 4.252, 22.458], ["N", 6.342, 3.53, 22.478], ["N", 9.128, 2.799, 22.476], ["N", 1.512, 2.064, 22.475], ["N", 4.298, 1.336, 22.482], ["N", 7.083, 0.609, 22.49], ["N", 9.74, 10.894, 22.489], ["N", 2.115, 10.163, 22.488], ["N", 4.894, 9.442, 22.507], ["N", 7.68, 8.703, 22.505], ["N", 0.06, 7.946, 22.47], ["N", 2.842, 7.211, 22.469], ["Ti", 4.452, 7.707, 23.744], ["Ti", 7.226, 6.979, 23.756], ["Ti", 10.032, 6.229, 23.722], ["Ti", 2.394, 5.497, 23.689], ["Ti", 5.185, 4.784, 23.727], ["Ti", 7.953, 4.027, 23.739], ["Ti", 0.329, 3.285, 23.741], ["Ti", 3.106, 2.543, 23.753], ["Ti", 5.897, 1.822, 23.775], ["Ti", 8.698, 1.095, 23.739], ["Ti", 1.081, 0.357, 23.751], ["Ti", 3.722, 10.656, 23.753], ["Ti", 6.522, 9.924, 23.783], ["Ti", 9.307, 9.174, 23.731], ["Ti", 1.684, 8.442, 23.72], ["N", 4.027, 5.999, 24.925], ["N", 6.777, 5.305, 24.98], ["N", 9.574, 4.542, 24.931], ["N", 1.948, 3.775, 24.934], ["N", 4.728, 3.055, 24.926], ["N", 7.491, 2.339, 24.937], ["N", 10.284, 1.586, 24.949], ["N", 2.684, 0.885, 25.001], ["N", 5.496, 0.152, 24.985], ["N", 8.13, 10.399, 24.975], ["N", 0.525, 9.668, 24.948], ["N", 3.297, 8.977, 24.954], ["N", 6.094, 8.244, 24.982], ["N", 8.876, 7.456, 24.937], ["N", 1.251, 6.688, 24.879], ["Ti", 2.848, 7.241, 26.018], ["Ti", 5.613, 6.598, 26.18], ["Ti", 8.4, 5.756, 26.086], ["Ti", 0.78, 4.98, 26.103], ["Ti", 3.564, 4.291, 26.009], ["Ti", 6.304, 3.613, 26.126], ["Ti", 9.071, 2.851, 26.094], ["Ti", 1.435, 2.077, 26.17], ["Ti", 4.309, 1.354, 26.187], ["Ti", 7.156, 0.668, 26.185], ["Ti", 9.74, 10.841, 26.086], ["Ti", 2.117, 10.19, 26.145], ["Ti", 4.911, 9.496, 26.096], ["Ti", 7.783, 8.664, 26.174], ["Ti", 0.157, 7.898, 26.019], ["Si", 2.622, 2.467, 16.545], ["Ni", 6.636, 5.027, 16.828], ["Si", 2.657, 1.342, 28.373], ["Si", 1.509, 6.368, 28.21], ["Si", 9.385, 1.36, 28.081], ["Si", 7.373, 6.9, 28.24], ["Si", 10.306, 3.642, 28.235], ["Si", 9.923, 8.967, 28.219], ["Si", 4.541, 3.394, 28.279], ["Si", 4.176, 7.972, 28.123], ["Ni", 2.127, 3.755, 28.231], ["Ni", 3.689, 10.346, 28.383], ["Ni", 8.312, 4.613, 28.441], ["Ni", 8.239, 10.38, 28.502], ["Ni", 9.652, 6.704, 28.084], ["Ni", 0.795, -0.008, 28.444], ["Ni", 5.884, 5.274, 28.568], ["Ni", 6.242, 8.939, 28.185], ["Si", 1.721, 4.233, 30.342], ["Si", 1.633, 9.697, 30.144], ["Si", 6.88, 4.172, 30.253], ["Si", 6.811, 9.697, 30.278], ["Si", 9.373, 5.944, 30.182], ["Si", 9.547, 0.461, 30.253], ["Si", 4.265, 5.984, 30.216], ["Si", 4.262, 0.518, 30.26], ["Ni", 0.804, 2.1, 29.934], ["Ni", 0.681, 7.468, 30.115], ["Ni", 5.989, 1.979, 30.185], ["Ni", 5.953, 7.48, 30.183], ["Ni", 8.629, 2.645, 30.047], ["Ni", 8.481, 8.175, 30.001], ["Ni", 3.398, 2.658, 30.193], ["Ni", 3.36, 8.204, 30.23], ["Si", 2.386, 1.442, 31.814], ["Si", 2.323, 6.915, 31.769], ["Si", 7.648, 1.43, 31.78], ["Si", 7.589, 6.943, 31.771], ["Si", 10.217, 3.21, 31.756], ["Si", 10.129, 8.716, 31.759], ["Si", 5.01, 3.253, 31.819], ["Si", 4.934, 8.773, 31.804], ["Ni", 3.31, 4.744, 31.893], ["Ni", 3.186, 10.264, 31.876], ["Ni", 8.484, 4.715, 31.858], ["Ni", 8.439, 10.235, 31.863], ["Ni", 0.609, 5.446, 31.838], ["Ni", 0.61, 10.921, 31.803], ["Ni", 5.884, 5.442, 31.878], ["Ni", 5.8, 10.957, 31.891], ["Si", 1.636, 4.168, 33.487], ["Si", 1.56, 9.66, 33.492], ["Si", 6.867, 4.155, 33.507], ["Si", 6.8, 9.669, 33.505], ["Si", 9.419, 6.026, 33.501], ["Si", 9.521, 0.508, 33.494], ["Si", 4.234, 6.045, 33.509], ["Si", 4.283, 0.531, 33.501], ["Ni", 0.794, 1.995, 33.48], ["Ni", 0.72, 7.494, 33.478], ["Ni", 6.01, 1.995, 33.489], ["Ni", 5.944, 7.516, 33.478], ["Ni", 8.603, 2.67, 33.475], ["Ni", 8.529, 8.185, 33.479], ["Ni", 3.38, 2.689, 33.502], ["Ni", 3.306, 8.188, 33.466], ["Si", 5.971, 0.204, 28.42], ["Ni", 1.82, 8.672, 28.137], ["Si", 7.052, 2.516, 28.242], ["Ni", 3.627, 5.71, 28.048], ["Ni", 4.817, 7.984, 16.917], ["Si", 1.539, 0.145, 16.721]]}, "run_times": ["r²SCAN relaxation of a bulk crystal, in our DFT code, 2 runs (2 to 8 atoms): 5 to 35 s each on 8 vCPUs (AMD EPYC).", "r²SCAN relaxation of the bulk crystals on their common plane lattice, in our DFT code (2 atoms): 138 s on 16 vCPUs (AMD EPYC).", "search for the stack's forms with the learned potentials PET-MAD-XS and PET-MAD, 2 runs (337 atoms): 4,929 to 7,785 s each on 32 vCPUs (AMD EPYC, Intel Xeon).", "r²SCAN relaxation of the stack, in our DFT code, 6 runs (333 to 339 atoms): 46 to 189 s each on one H200.", "r²SCAN single point of a strained bulk crystal, in our DFT code (8 atoms): 101 s on 16 vCPUs (AMD EPYC).", "r²SCAN single point, in our DFT code, 3 runs (221 to 337 atoms): 194 to 412 s each on one H100.", "r²SCAN relaxation of one of the parted halves, in our DFT code, 3 runs (112 to 221 atoms): 14 to 60 s each on one H200.", "r²SCAN single point, in our DFT code, 2 runs (112 to 221 atoms): 51 to 227 s each on one H200.", "PBEsol relaxation of a bulk crystal, in our DFT code (8 atoms): 32 s on 16 vCPUs (AMD EPYC).", "PBEsol single point, in our DFT code, 3 runs (112 to 337 atoms): 28 to 101 s each on one H200.", "RPBE relaxation of a bulk crystal, in our DFT code (8 atoms): 27 s on 16 vCPUs (AMD EPYC).", "RPBE single point, in our DFT code, 3 runs (112 to 337 atoms): 35 to 104 s each on one H200.", "PBEsol single point of a strained bulk crystal, in our DFT code (8 atoms): 73 s on 16 vCPUs (AMD EPYC).", "RPBE single point of a strained bulk crystal, in our DFT code (8 atoms): 70 s on 16 vCPUs (AMD EPYC).", "r²SCAN transmission in our DFT code (529 atoms): 267 s on one H200.", "PBEsol transmission in our DFT code (529 atoms): 253 s on one H100.", "LAK transmission in our DFT code (529 atoms): 540 s on one H200.", "r²SCAN transmission in our DFT code (529 atoms): 284 s on one H100."]}